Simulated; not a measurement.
{"material": "amorphous Si₃₇Te₄₀Se₂₃", "nominal_atomic_percent": {"Se": 23.0, "Si": 37.0, "Te": 40.0}, "how_its_cells_were_made": "A learned potential (a NEP) cooled 6 melts of about 100 atoms (starting temperature 1200 K) at 0.7 K/ps, under 0.3 GPa, and another, PET-MAD, annealed them. VASP, in r²SCAN+rVV10 without spin, then relaxed each glass's atoms and volume at 0 K. The melts were cooled under a load, which was chosen to bring six trial glasses near their measured densities. So fast a quench leaves more disorder than a real glass has, and the composition may really crystallise or unmix.", "cell": "Number 4 of 6. One cell's values scatter about the glass's.", "atoms_in_the_cell": {"Se": 23, "Si": 37, "Te": 40}, "structure": {"method": "A learned potential's quench, last relaxed in r²SCAN+rVV10 by our DFT code.", "cubic_cell_side_angstrom": 15.058, "positions_angstrom": {"Se": [[2.42, 13.07, 0.1], [10.6, 5.69, 3.08], [9.69, 1.68, 12.41], [2.89, 11.55, 3.8], [7.58, 12.34, 13.67], [1.28, 1.6, 14.98], [4.75, 6.39, 13.11], [4.3, 12.62, 7.69], [4.91, 9.07, 8.07], [10.81, 13.77, 14.66], [1.97, 4.31, 12.88], [1.55, 5.19, 7.47], [7.27, 11.33, 10.1], [11.59, 13.25, 4.86], [4.75, 9.69, 12.41], [13.19, 3.21, 12.73], [9.83, 4.81, 6.79], [13.81, 10.02, 4.23], [11.28, 5.89, 10.62], [1.33, 9.53, 1.27], [0.11, 10.77, 13.32], [5.87, 12.8, 1.89], [13.91, 14.69, 13.3]], "Si": [[5.65, 13.14, 5.87], [3.38, 10.23, 1.97], [11.91, 3.8, 3.03], [0.71, 11.55, 0.36], [5.37, 11.68, 13.43], [12.28, 7.29, 12.13], [10.46, 13.02, 2.9], [0.23, 10.01, 5.96], [6.66, 9.39, 11.2], [13.85, 12.8, 7.99], [1.71, 3.85, 0.05], [12.89, 10.9, 13.41], [12.92, 1.06, 9.85], [7.81, 0.83, 11.36], [2.46, 2.04, 13.04], [10.71, 0.62, 10.63], [14.12, 4.6, 3.27], [12.23, 13.14, 13.0], [12.02, 11.05, 5.23], [6.74, 7.06, 14.04], [12.72, 4.41, 14.61], [14.54, 14.89, 11.13], [4.84, 2.31, 13.26], [5.96, 11.1, 8.18], [9.04, 4.97, 4.63], [6.59, 8.08, 9.26], [4.53, 13.14, 3.74], [11.91, 12.49, 1.16], [6.72, 14.33, 12.81], [4.23, 1.39, 5.42], [2.16, 3.58, 5.96], [4.31, 11.79, 0.5], [5.13, 4.43, 14.27], [9.3, 1.12, 4.83], [8.22, 6.38, 7.23], [0.64, 6.92, 6.3], [13.23, 4.75, 11.03]], "Te": [[6.46, 0.45, 6.12], [8.46, 8.33, 12.64], [14.84, 5.42, 0.81], [14.93, 12.57, 10.24], [2.39, 1.4, 7.2], [0.65, 12.49, 6.33], [6.8, 8.91, 0.7], [13.01, 0.09, 7.54], [14.31, 13.16, 1.65], [2.21, 8.58, 5.22], [6.23, 0.86, 14.76], [11.91, 10.06, 0.51], [10.35, 9.45, 4.24], [4.55, 3.89, 5.2], [8.77, 0.56, 9.01], [3.46, 0.31, 3.28], [13.63, 6.35, 4.95], [11.67, 2.3, 4.96], [11.88, 9.67, 11.44], [10.88, 13.17, 10.89], [11.63, 2.57, 0.85], [8.69, 11.25, 3.0], [8.92, 8.55, 8.33], [14.69, 6.68, 11.75], [4.84, 8.29, 2.55], [13.76, 3.32, 9.05], [14.54, 8.5, 7.89], [7.54, 4.83, 14.91], [4.52, 13.53, 11.95], [11.39, 6.57, 14.43], [6.5, 5.61, 8.94], [7.51, 11.47, 6.24], [0.68, 2.84, 3.97], [5.82, 2.33, 10.93], [9.26, 0.1, 2.42], [1.78, 0.88, 10.92], [3.76, 4.34, 1.38], [7.78, 3.01, 3.79], [7.38, 6.84, 4.88], [12.01, 11.07, 7.77]]}}, "density": {"method": "The volume that VASP's r²SCAN+rVV10 gave after the learned potential's quench.", "known_error": "It was about 4% under the measured density in 32 chalcogenide glasses and films.", "g_per_cm3": 3.87}, "thermal_conductivity": {"method": "Calculated by the harmonic theory of Allen and Feldman, in r²SCAN+rVV10 without spin, by our plane-wave PAW DFT code. That relaxed the cell's atoms again at its volume, to 0.003 eV/Å, and found its force constants by perturbation theory, at 300 eV and Γ. They were interpolated to 4×4×4 wavevectors, with the long-ranged forces of the Born charges. A mode's diffusivity sums its couplings to the others by the heat flux, and we gave that sum's delta function a Gaussian's standard deviation of 0.42 meV, which is four spacings of the lower half of the modes. The modes have Bose–Einstein statistics, and the structure is frozen at every temperature. Anharmonicity, the long free paths of sound waves, any electrons' heat and a film's interfaces are left out.", "known_error": "It usually reads low, and it failed its check on changes. For about 35 chalcogenide glasses and films at room temperature, it gave a median of about 0.75 of the measured value, and 0.6 to 1.15 for eight in ten. Most bulk selenides read about 0.7, as did Ge₂Sb₂Te₅, the best-measured film, while one laboratory's films and two Te-rich glasses mostly read high. It followed the changes among bulk Ge–Ga–Se glasses, but among like tellurides it did worse than assuming none. Other temperatures are unchecked, and many such glasses soften or crystallise below 600 K.", "at_300_k_w_per_m_k": 0.133, "along_x_y_and_z_at_300_k_w_per_m_k": [0.123, 0.157, 0.118], "by_temperature_w_per_m_k": {"100 K": 0.114, "150 K": 0.123, "200 K": 0.128, "250 K": 0.131, "300 K": 0.133, "400 K": 0.135, "500 K": 0.136, "600 K": 0.136}}, "dielectric_response": {"method": "Perturbation theory in r²SCAN+rVV10 by our DFT code, on one shifted k-point, with the ions' part from the harmonic modes at Γ. One soft mode can dominate that part in a cell.", "known_error": "These weren't checked against measurements, and defect levels in a quenched cell's gap can inflate them. In 99 chalcogenide cells the electronic constant was a median 6% above that of a method in VASP, and the static one 9%.", "electronic_dielectric_constant": 6.62, "static_dielectric_constant": 8.13, "mean_born_charges_e": {"Se": -1.4, "Si": 1.81, "Te": -0.87}}, "run_times": ["r²SCAN+rVV10 relaxation, perturbation theory with a field and Allen–Feldman sums in our DFT code (100 atoms): 1,125 s on 16 vCPUs (AMD EPYC)."]}